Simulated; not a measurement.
{"formula": "BaSrMg2F8", "space_group": "I-4", "property": "lattice thermal conductivity", "of": {"temperature_K": 300}, "method": {"name": "the phonons' Boltzmann equation with three-phonon, four-phonon and isotope scattering, and wave-like tunnelling between branches, on forces from r²SCAN", "program": "The DFT code, phono3py 4.13 and FourPhonon 1.3, with our own scripts for the force constants", "known_error": "In our test of r²SCAN near 300 K on 7 crystals with such strongly damped phonons, it was typically a factor of 1.4 from the measured value, and mostly too low."}, "notes": ["Ba and Sr are ordered here on sites with like surroundings, over which a real sample may mix them at random. The conductivity is the ordered model's. Scattering by disorder is left out, so the disordered alloy's may be several times lower, above all where it mixes unlike masses.", "The conductivity is a mean over directions, for the perfect lattice as it is at 0 K, whether or not that survives to this temperature.", "The force constants were fitted to the forces in 118 randomly displaced supercells, with Born charges found by perturbation theory with r²SCAN.", "The strongest bonds set the cubic forces' share, which says little of a loosely held atom.", "The carriers' medians are weighted by the heat that each mode carries, and that of the free path needn't be the product of the other two. These medians follow whichever modes still carry the heat, so more scattering can raise them.", "Branches are counted from the lowest at each wavevector.", "The phonons' mesh has 810 wavevectors, and a listed mode's share of the heat is that of all its equivalent wavevectors together. The modes nearest Γ also stand for the longer waves that the mesh misses, so their shares, and those of the lowest frequencies, depend on the mesh.", "Tunnelling between branches is in the conductivity, and is left out of the shares of the heat and of the medians.", "An element's sites are numbered in the order in which the structure lists them.", "Wavevectors q are in the reciprocal axes of the conventional cell.", "The remaining notes are on the crystal's structure and ground state.", "The gap of a halide in r²SCAN is typically 25 to 35% too narrow, by our tests."], "caution": "Some of these results are doubtful; see the notes after them.", "values": {"conductivity_W_per_m_K": 1.4, "conductivity_by_axis_W_per_m_K": {"a": 1.5, "b": 1.5, "c": 1.3}, "isotopically_pure_conductivity_W_per_m_K": 1.4, "conductivity_in_100_nm_grains_W_per_m_K": 1.3, "conductivity_by_axis_within_one_100_nm_grain_W_per_m_K": {"a": 1.4, "b": 1.4, "c": 1.2}, "frequency_below_which_heat_is_carried_in_100_nm_grains_cm-1": {"50%": 49, "90%": 188}, "percent_of_heat_by_the_lowest_three_branches_in_100_nm_grains": 63, "lattice_thermal_diffusivity_mm2_per_s": 0.6, "isochoric_heat_capacity_MJ_per_m3_K": 2.35, "heat_carriers": {"median_free_path_nm": 4.9, "median_speed_km_per_s": 2.2, "median_lifetime_ps": 1.9, "percent_of_heat_capacity_that_carries_half_the_heat": 1.2}, "frequency_below_which_heat_is_carried_cm-1": {"50%": 44, "90%": 176}, "percent_of_heat_by_frequency_cm-1": {"0 to 50": 57, "50 to 100": 20, "100 to 150": 10, "150 to 200": 5, "200 to 250": 2, "250 to 300": 2, "over 300": 3}, "percent_of_heat_by_branch": {"1": 26, "2": 23, "3": 19, "4": 3, "5": 3, "6": 3, "7 to 36": 23}, "modes_that_carry_the_most_heat": [{"branch": 3, "at": "q = (1/9, 0, 0)", "equivalent_wavevectors": 4, "frequency_cm-1": 33, "speed_km_per_s": 5.1, "lifetime_ps": 7.7, "percent_of_heat": 5.1}, {"branch": 3, "at": "q = (0, 0, 1/5)", "equivalent_wavevectors": 2, "frequency_cm-1": 25, "speed_km_per_s": 4.5, "lifetime_ps": 18, "percent_of_heat": 3.6}, {"branch": 2, "at": "q = (1/9, 0, 1/5)", "equivalent_wavevectors": 8, "frequency_cm-1": 23, "speed_km_per_s": 2.6, "lifetime_ps": 12, "percent_of_heat": 3.3}, {"branch": 1, "at": "q = (1/9, 0, 0)", "equivalent_wavevectors": 4, "frequency_cm-1": 14, "speed_km_per_s": 4.0, "lifetime_ps": 7.6, "percent_of_heat": 3.2}, {"branch": 3, "at": "q = (1/9, 0, 1/5)", "equivalent_wavevectors": 8, "frequency_cm-1": 41, "speed_km_per_s": 4.6, "lifetime_ps": 3.5, "percent_of_heat": 3.0}, {"branch": 1, "at": "q = (1/9, 1/9, 0)", "equivalent_wavevectors": 4, "frequency_cm-1": 17, "speed_km_per_s": 4.1, "lifetime_ps": 7.8, "percent_of_heat": 2.8}, {"branch": 2, "at": "q = (1/9, 0, 0)", "equivalent_wavevectors": 4, "frequency_cm-1": 16, "speed_km_per_s": 2.5, "lifetime_ps": 16, "percent_of_heat": 2.6}, {"branch": 2, "at": "q = (1/9, 1/9, 1/5)", "equivalent_wavevectors": 8, "frequency_cm-1": 28, "speed_km_per_s": 2.5, "lifetime_ps": 8.3, "percent_of_heat": 2.0}], "heat_capacity_weighted_anharmonic_linewidth_percent_of_frequency": 6.8, "cubic_forces_at_classical_thermal_displacements_percent_of_harmonic": 22, "four_phonon_percent_of_heat_carrying_phonons_scattering": 13, "tunnelling_percent_of_conductivity": 39}, "structure": {"cell": {"a": 5.538, "c": 11.938}, "sites": [["Ba", "2a", 0, 0, 0], ["Sr", "2c", 0, 0.5, 0.25], ["Mg", "2b", 0, 0, 0.5], ["Mg", "2d", 0, 0.5, 0.75], ["F", "8g", 0.1442, 0.2478, 0.4137], ["F", "8g", 0.1668, 0.744, 0.8289]], "relaxed_in": "r²SCAN", "starting_structure": "a calculated one from the Alexandria database"}, "ground_state": {"method": "r²SCAN", "program": "dft", "energy_above_hull_meV_per_atom": 88, "magnetic_order": "none"}, "notes_on_the_results": {"notes": ["The conductivity would be 10% higher without four-phonon scattering, and 1% lower in the relaxation-time approximation.", "Our own correction for the longest sound waves, which phono3py's mesh samples poorly, gives 8% of the conductivity.", "The grains' walls are taken to scatter every phonon. The conductivity in grains includes 0.54 W/(m K) of tunnelling, which was calculated again with the walls' scattering added to the modes' widths. The values by axis within one grain include tunnelling.", "Tunnelling isn't calculated again for the mean values without four-phonon scattering and with one isotope of each element, but is held at 0.54 W/(m K).", "By the fitted force constants, the lowest optical mode at Γ is 67 cm⁻¹, with 80% of its kinetic energy on F (55% on F1 and 25% on F2) and 18% on Ba; and the lowest mode of the waves that double the cell, at q = (1/2, 0, 1/2), is 28 cm⁻¹, with 52% of its kinetic energy on F (35% on F1 and 18% on F2), 17% on Sr, 16% on Ba and 14% on Mg. Under 40 cm⁻¹ the fit can be off by tens of cm⁻¹, and can hide a weak instability. A mode can be low because its atoms are heavy, so these shares needn't show which atom is held most loosely.", "At 300 K its phonons are strongly damped. Heat then also shifts their frequencies, which is left out, and can change the value by a third or more.", "A separate calculation of its harmonic spectrum, by frozen waves, found no imaginary mode at its own wavevectors."]}, "run_times": {"this_property": ["Drawing of randomly displaced supercells: 2 s on 4 vCPUs (AMD EPYC).", "r²SCAN single point, 78 runs: from 7 s (36 atoms, 4 k-points) to 20 s (36 atoms, 12 k-points) on 4 vCPUs (AMD EPYC), summing to 20 min.", "r²SCAN single point, 44 runs: from 6 s (60 atoms, 6 k-points) to 18 s (60 atoms, 12 k-points) on 16 vCPUs (AMD EPYC), summing to 6.7 min.", "r²SCAN DFPT permittivity and Born charges with their ground state (12 atoms, 4×4×4 k-mesh, further k-points of its own for the field's response): 9 s on 16 vCPUs (AMD EPYC).", "phono3py and FourPhonon, phonon Boltzmann transport with three-phonon scattering and randomly sampled four-phonon processes, after a fit of force constants to given forces (12 atoms, 810 three-phonon q-points): 3.5 min on 16 vCPUs (AMD EPYC).", "Together these used 4.1 vCPU-hours."]}}